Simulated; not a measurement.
{"formula": "Fr2MnF5", "space_group": "P4/mmm", "property": "band gap", "method": {"name": "HSE06, without phonons or spin–orbit coupling, but for the values that name the coupling", "program": "dft", "known_error": "In our tests on 44 magnetic insulators of 3d metals, HSE06 missed the measured gap, mostly an edge of absorption, by 0.7 eV on average, and was usually too wide."}, "notes": ["Whether the gap is direct is judged in the zone of the magnetic cell, which is twice as large as the crystal's primitive cell and folds its bands.", "Excitations within a partly filled d shell can absorb light far below this gap.", "That is with the moments along c, and is only an estimate, since a magnet's band edges may be other states in the two methods.", "The remaining notes are on the crystal's structure and ground state.", "Nearly all the compounds of Fr from which the hull is built are copies of like elements' compounds, so a missing competing phase is likelier than usual.", "r²SCAN+U can choose the wrong magnetic order, or give one to a crystal that really has none."], "values": {"band_gap_eV": 4.11, "gap_type": "direct", "least_direct_gap_eV": 4.11, "band_gap_with_spin_orbit_eV": 4.11, "sizes_of_the_largest_moments_within_atomic_spheres_μB": {"Mn": 3.3}}, "structure": {"cell": {"a": 6.544, "c": 4.307}, "sites": [["Fr", "2e", 0, 0.5, 0.5], ["Mn", "1a", 0, 0, 0], ["F", "1b", 0, 0, 0.5], ["F", "4j", 0.2017, 0.2017, 0]], "relaxed_in": "r²SCAN+U (U = 1.7 eV on Mn)", "starting_structure": "a guess, made by putting other elements into another crystal's structure, with its cell estimated from like compounds, by learned potentials and a fit to DFT's volumes"}, "ground_state": {"method": "r²SCAN+U", "program": "dft", "energy_above_hull_meV_per_atom": 0, "band_gap_eV": 2.33, "band_gap_with_spin_orbit_eV": 2.34, "magnetic_order": "antiferromagnetic"}, "notes_on_the_results": {"notes": ["Spin–orbit coupling doesn't change the gap in r²SCAN+U on this structure, and so is taken not to change HSE06's."]}, "run_times": {"this_property": ["HSE06 single point with band energies (16 atoms, 18 k-points, bands at 4 k-points, spin-polarised): 17 s on 32 vCPUs (Intel Xeon)."]}}